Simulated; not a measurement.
{"formula": "Ca2Bi2Se5", "space_group": "P-3m1", "property": "point defect", "of": {"defect": "Ca on Bi's site"}, "method": {"name": "r²SCAN+rVV10 supercell at one k-point, searched from several starting structures in PBEsol, corrected for its size, and set against HSE06's band edges", "program": "VASP 6.6.1, with our DFT code for the band edges and the permittivity, and pydefect 0.10.1 for the correction"}, "notes": ["Charges from +1 to −1 were calculated, in a supercell of 63 atoms whose images lie 11.0 Å apart. There, at one mean-value k-point, away from Γ, VASP relaxed nine defect structures with PBEsol, and then, with r²SCAN+rVV10, the best at each charge that the defect held. A relaxation stops, often at its first step in the second functional, once it is predicted to gain under 4 meV more in the first or 8 meV in the second, and that gain is counted. One that runs out of steps may have up to 50 meV left. The size correction (after Kumagai and Oba) uses a static permittivity of 12 to 37 by axis.", "Only the nearest neighbours are listed, so longer bonds may be left out.", "The remaining notes are on the crystal's structure and ground state.", "The ground state's two gaps alone don't show whether spin–orbit coupling has inverted the bands.", "Without spin–orbit coupling, the gap in r²SCAN+rVV10 of a compound of Pb, Bi or Po can be far wider than the real one, as it is in PbTe and Bi₂Te₃.", "With spin–orbit coupling a gap in r²SCAN+rVV10 is usually too narrow, unless the bands are inverted, so it needn't be nearer the real one than the gap without."], "caution": "Some of these results are doubtful; see the notes after them.", "structure": {"cell": {"a": 4.163, "c": 16.638}, "sites": [["Ca", "2d", "1/3", "2/3", 0.1027], ["Bi", "2c", 0, 0, 0.3227], ["Se", "1a", 0, 0, 0], ["Se", "2d", "1/3", "2/3", 0.4147], ["Se", "2d", "1/3", "2/3", 0.7955]], "relaxed_in": "r²SCAN+rVV10", "starting_structure": "a calculated one, made by putting other elements into a structure from the Materials Project or the Crystallography Open Database and relaxing it with the learned potential PET-OMat"}, "values": {"host_band_gap_eV": 1.44, "stable_charges": [0, -1], "transition_levels": [{"charges": "0/-1", "above_valence_band_eV": 0.01, "below_conduction_band_eV": 1.43, "kind": "shallow acceptor"}], "formation_energy_with_fermi_level_at_valence_band_top_eV": {"0": 0.8, "-1": 0.81}, "formation_energy_with_fermi_level_in_mid_gap_eV": 0.09, "growth_for_these_energies": {"favours_the_defect": "most", "chemical_potentials_from_elements_at_0_K_eV": {"Ca": -4.67, "Bi": -1.1}, "in_equilibrium_with": ["the phases into which the crystal would decompose, in its place", "elemental Se", "solid Bi₂Se₃ from the Materials Project", "solid CaSe from the Materials Project"]}, "opposite_growth": {"chemical_potentials_from_elements_at_0_K_eV": {"Ca": -3.94, "Bi": 0.0}, "in_equilibrium_with": ["the phases into which the crystal would decompose, in its place", "elemental Bi", "solid Bi₂Se₃ from the Materials Project", "solid CaSe from the Materials Project"], "adds_to_formation_energy_eV": 0.36}}, "ground_state": {"method": "r²SCAN+rVV10", "program": "our DFT code", "energy_above_hull_meV_per_atom": 15, "magnetic_order": "none"}, "notes_on_the_results": {"notes": ["Aligned by the mean electrostatic potential, HSE06's valence-band top lies 0.20 eV below r²SCAN+rVV10's, and its conduction-band bottom 0.05 eV above r²SCAN+rVV10's, whose gap is 1.19 eV with the supercell's settings. These values leave out spin–orbit coupling, which narrows the ground state's gap by 0.69 eV. Unless it is said below, a deep level stays put while those edges move, so its depth changes by that edge's shift.", "The level (0/−1) is shallow: no deeper state of its hole was found by a search that began in PBEsol, and a hydrogen-like model with a calculated band mass of 0.59 free-electron masses binds it by roughly 0.013 eV.", "At a charge of −1, it has 6 Se at 2.94 to 3.00 Å, where Bi had 6 Se at 2.85 to 3.11 Å.", "These energies put the crystal 15 meV per atom above its competing phases of other formulas, which is within the functional's error, so it is taken as level with them, which narrows the chemical potentials' range or fixes them.", "With the Fermi level at the valence-band top, the formation energy is 1.11 eV at a charge of +1. By these runs that charge is never stable, and in a larger cell the defect may not keep it.", "With the Fermi level less than 0.63 eV below the conduction-band bottom its energy is below zero, so it would form until it had pushed the Fermi level back."], "on_the_method": {"known_error": "This sort of defect wasn't checked systematically, but donors' levels deeper than 0.1 eV were 0.4 eV from measured ones on average, and anion vacancies' 0.6 eV; formation energies were 0.5 eV off for Schottky and Frenkel pairs, nearly all in halides, and a like calculation of neutral oxygen vacancies was 0.8 eV off."}}, "run_times": {"this_property": ["Our DFT code, r²SCAN single point, 2 runs (9 atoms): 6 s (36 k-points) and 13 s (225 k-points) on 4 vCPUs (AMD EPYC).", "Our DFT code, r²SCAN single point with band energies, 2 runs (9 atoms, 36 k-points): 7 s (bands at 5 k-points) and 18 s (bands at 59 k-points) on 4 vCPUs (AMD EPYC).", "Our DFT code, HSE06 single point (9 atoms, 98 k-points): 47 s on 16 vCPUs (AMD EPYC).", "Our DFT code, r²SCAN single point with band energies (9 atoms, 98 k-points, bands at 4 k-points): 9 s on 4 vCPUs (AMD EPYC).", "Our DFT code, r²SCAN DFPT Γ-point phonons, permittivity and Born charges with their ground state (9 atoms, 144 k-points, further k-points of its own for the field's response): 55 s on 16 vCPUs (AMD EPYC).", "pydefect, finite-size charge corrections, 11 runs: 2 to 3 s each on 4 vCPUs (AMD EPYC), summing to 28 s.", "Its runs, timed or not, include those on the perfect crystal, and any on an element, but not those behind its hull of competing phases."]}}